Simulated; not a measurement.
{"material": "amorphous Sn₆₂In₂₄Ga₈Si₆ oxide", "family": "amorphous oxide semiconductors", "design": {"base": "Sn", "second": "Ga", "second_percent": 8, "third": "Si", "third_percent": 6, "fourth": "In", "fourth_percent": 24}, "nominal_atomic_percent": {"Ga": 2.82, "In": 8.45, "O": 64.79, "Si": 2.11, "Sn": 21.83}, "method": "One cell of this glass, which learned potentials quenched from the melt and DFT then relaxed. One cell's values scatter about the glass's. Springs kept the hot anions from pairing. So fast a quench leaves more disorder than a real glass has, and the composition may really crystallise or unmix. VASP then calculated the cells in r²SCAN+rVV10 at one k-point, without spin. A cell counts as relaxed if no force is over 0.15 eV/Å. A learned potential proposes how the ions follow a strain or a field, and directions in which it slides are pinned. That can leave one cell's modulus a fifth too high. The moduli are Voigt's averages, an upper bound. Neighbours are counted within 1.32 times the cation's usual distance to its three nearest anions, and their means are over the cations. The mean bond length averages each kind of bond's median. The formation energy is from the elements' crystals and molecules, whose runs had their own cutoff and k-meshes, with no correction. The electrons' responses are plain r²SCAN's. ε∞ is from our DFT code, by perturbation theory on a 3×3×3 mesh, with the cells as VASP had relaxed them. The ions' part of κ is VASP's, with Born charges from a finite field at one k-point. The spectrum is VASP's, of independent electrons on a 3×3×3 mesh, with the empty bands raised by HSE06's shift. Tauc's line is fitted where α is 30,000 to 200,000 per cm, and no gap is given where it ends well below the cells' lowest transitions. The index is at 633 nm, from our DFT code's ε∞, with that spectrum's dispersion.", "check_against_measurements": {"summary": "Against measurements on dense films and bulk glasses of oxides and oxynitrides, this method's mean error, and its root-mean-square error in a change, were: density 1% low and 5% (45 cases); Young's modulus 18% low and 21% (29 cases); index 1% high and 3% (34 cases); dielectric constant κ 3% low and 37% (76 cases); Tauc gap 13% low and 23% (31 cases, and 1 with no value). Over amorphous materials of all sorts, they were 1% high and 2% for 50 bond lengths, and 1% high and 13% for 53 coordination numbers. No formation energy or thermal conductivity was compared. Those cases had ε∞ from VASP's finite field at one k-point, so the index and κ with our DFT code's ε∞ haven't been compared with measurements.", "properties": {"density": {"bar": "met", "least_change_taken_as_resolved": "12%"}, "Young's modulus": {"bar": "missed, with an error in a change of 21% (23% among films), against a bar of 11% and 64% for predicting no change", "least_change_taken_as_resolved": "26%"}, "refractive index": {"bar": "missed, with an error in a change of 4.1% among films, against a bar of 3.5% and 19% for predicting no change", "least_change_taken_as_resolved": "7%"}, "dielectric constant κ": {"bar": "missed, with an error in a change of 37% (45% among films), against a bar of 15% and 90% for predicting no change", "least_change_taken_as_resolved": "57%"}, "mean bond length": {"bar": "missed, with an error in a change of 2.7% among films, against a bar of 2% and 22% for predicting no change", "least_change_taken_as_resolved": "4%"}, "mean coordination number": {"bar": "missed, with an error in a change of 13% (15% among films), against a bar of 10% and 69% for predicting no change", "least_change_taken_as_resolved": "17%"}}}, "atoms_in_the_cell": {"Ga": 3, "In": 9, "O": 66, "Si": 2, "Sn": 22}, "density_g_per_cm3": 6.311, "youngs_modulus_gpa": 124.024, "mean_coordination": 5.611, "mean_bond_length_angstrom": 2.063, "formation_energy_ev_per_atom": -1.82, "static_dielectric_constant": 13.342, "refractive_index": 2.09, "bulk_modulus_gpa": 113.603, "shear_modulus_gpa": 47.049, "electronic_dielectric_constant": 4.152, "hse06_gap_between_levels_at_gamma_ev": 2.233, "failures": [], "structure_from_the_learned_potential": {"cubic_cell_side_angstrom": 10.992, "positions_angstrom": {"Ga": [[0.426, 9.127, 2.592], [8.929, 8.284, 9.09], [8.275, 8.139, 1.911]], "In": [[0.708, 1.602, 2.271], [3.496, 8.686, 9.817], [7.965, 5.144, 3.919], [4.231, 0.241, 6.96], [3.823, 4.742, 10.694], [0.547, 3.412, 10.578], [0.801, 5.57, 6.821], [6.224, 6.908, 10.167], [0.405, 5.474, 2.504]], "O": [[7.722, 5.111, 8.024], [2.532, 1.473, 7.53], [0.851, 3.507, 1.611], [8.171, 9.778, 9.89], [9.964, 4.565, 3.59], [9.817, 1.4, 1.199], [3.846, 1.538, 5.306], [7.54, 0.591, 4.179], [7.551, 0.252, 1.195], [8.357, 6.309, 2.142], [1.119, 4.28, 5.2], [4.953, 5.039, 8.882], [4.602, 10.241, 3.688], [3.511, 3.686, 4.353], [6.702, 8.395, 0.898], [7.828, 7.751, 7.733], [4.62, 7.355, 3.086], [8.162, 3.071, 4.467], [3.492, 6.653, 5.42], [6.009, 4.958, 3.431], [9.785, 9.202, 1.437], [2.797, 4.616, 7.213], [4.93, 7.718, 8.631], [10.949, 10.922, 10.074], [4.935, 1.879, 8.405], [5.949, 6.06, 6.517], [10.128, 1.47, 3.705], [7.843, 3.396, 1.788], [2.229, 1.708, 10.33], [10.796, 8.195, 8.964], [6.631, 5.114, 0.243], [1.809, 7.888, 0.137], [9.359, 3.764, 10.362], [2.314, 6.096, 2.763], [0.286, 10.56, 7.225], [0.838, 1.77, 5.412], [2.332, 10.025, 8.772], [10.976, 9.732, 4.318], [1.888, 4.98, 10.246], [4.243, 6.79, 0.023], [5.093, 3.045, 10.844], [8.347, 6.935, 10.276], [7.781, 2.498, 8.15], [0.264, 7.549, 6.193], [8.39, 6.485, 5.544], [4.007, 9.249, 0.884], [2.226, 7.141, 8.181], [8.904, 9.688, 5.912], [10.735, 7.431, 3.241], [5.682, 8.59, 5.62], [2.853, 1.556, 2.897], [4.974, 10.47, 9.699], [10.781, 5.412, 8.655], [4.075, 4.563, 1.787], [2.995, 9.482, 6.24], [5.947, 3.263, 6.216], [2.371, 8.813, 3.047], [5.469, 2.265, 3.085], [10.625, 5.906, 0.568], [9.328, 1.633, 6.302], [9.884, 4.361, 6.524], [4.676, 0.649, 1.053], [1.277, 10.671, 1.791], [6.292, 0.199, 6.417], [0.083, 2.576, 8.702], [8.083, 8.62, 3.693]], "Si": [[7.465, 6.39, 6.961], [4.056, 2.211, 3.826]], "Sn": [[4.078, 5.488, 3.712], [7.337, 1.887, 5.939], [9.735, 8.072, 4.901], [4.191, 1.372, 10.184], [6.007, 10.179, 0.447], [3.206, 7.495, 1.62], [6.086, 3.569, 8.156], [5.882, 3.754, 1.702], [4.128, 6.271, 7.372], [10.419, 0.187, 5.524], [1.314, 8.841, 7.412], [1.104, 0.778, 8.774], [3.942, 8.573, 4.654], [3.281, 10.64, 2.252], [9.366, 10.746, 0.151], [8.332, 1.655, 2.649], [10.317, 3.17, 5.005], [0.709, 6.642, 9.973], [2.436, 2.929, 6.085], [8.641, 5.272, 0.443], [7.027, 9.826, 5.02], [9.377, 3.782, 8.34]]}}, "structure_relaxed_by_dft": {"cubic_cell_side_angstrom": 10.933, "positions_angstrom": {"Ga": [[0.462, 9.064, 2.6], [8.898, 8.377, 9.075], [8.189, 8.187, 1.965]], "In": [[0.766, 1.636, 2.57], [3.48, 8.631, 9.695], [7.816, 5.192, 3.994], [4.083, 0.157, 6.944], [3.667, 4.669, 10.573], [0.412, 3.197, 10.79], [0.778, 5.498, 6.743], [6.182, 6.934, 10.102], [0.405, 5.419, 2.611]], "O": [[7.673, 5.11, 8.095], [2.334, 1.516, 7.295], [0.969, 3.538, 1.845], [8.179, 9.935, 9.978], [9.763, 4.564, 3.582], [10.315, 1.607, 0.891], [3.91, 1.465, 5.234], [7.321, 0.542, 4.424], [7.762, 0.388, 1.306], [8.219, 6.349, 2.195], [1.051, 4.225, 5.049], [4.81, 5.014, 8.81], [4.573, 10.174, 3.624], [3.612, 3.616, 4.282], [6.624, 8.471, 0.948], [7.709, 7.771, 7.782], [4.618, 7.31, 2.99], [7.949, 3.08, 4.593], [3.47, 6.575, 5.312], [5.951, 4.916, 3.305], [9.766, 9.204, 1.486], [2.747, 4.585, 7.062], [4.922, 7.676, 8.537], [10.927, 10.575, 9.816], [4.723, 1.803, 8.304], [5.95, 6.019, 6.452], [9.761, 1.401, 3.572], [7.824, 3.355, 1.767], [2.257, 1.625, 10.271], [10.737, 8.13, 8.844], [6.648, 5.131, 0.152], [1.775, 7.813, 0.048], [9.28, 3.852, 10.371], [2.343, 6.02, 2.638], [0.324, 10.537, 7.11], [0.83, 1.701, 4.923], [2.489, 10.076, 8.577], [10.889, 9.652, 4.302], [1.716, 4.8, 10.179], [4.22, 6.691, 0.008], [5.218, 3.012, 10.549], [8.315, 7.072, 10.31], [7.722, 2.453, 8.247], [0.298, 7.472, 6.123], [8.383, 6.463, 5.622], [3.857, 9.229, 0.765], [2.252, 7.119, 8.123], [8.891, 9.593, 6.013], [10.678, 7.361, 3.251], [5.532, 8.51, 5.658], [3.037, 1.572, 2.747], [5.103, 10.375, 9.58], [10.636, 5.452, 8.542], [4.037, 4.35, 1.673], [2.881, 9.407, 6.085], [5.875, 3.239, 6.381], [2.347, 8.715, 3.011], [5.638, 2.218, 3.019], [10.575, 5.957, 0.66], [9.304, 1.629, 6.301], [9.844, 4.258, 6.512], [4.903, 0.62, 0.992], [1.291, 10.666, 1.876], [6.236, 0.101, 6.668], [10.924, 2.521, 8.78], [8.011, 8.603, 3.78]], "Si": [[7.424, 6.364, 7.02], [4.196, 2.131, 3.768]], "Sn": [[4.045, 5.444, 3.598], [7.242, 1.831, 6.162], [9.689, 8.002, 4.9], [4.199, 1.262, 10.127], [6.375, 10.269, 0.209], [3.174, 7.481, 1.539], [5.962, 3.46, 8.354], [5.909, 3.79, 1.526], [4.109, 6.225, 7.264], [10.313, 0.174, 5.448], [1.297, 8.796, 7.339], [1.084, 0.811, 8.702], [3.882, 8.509, 4.549], [3.339, 10.588, 2.138], [9.604, 10.831, 0.264], [7.846, 1.717, 2.908], [10.124, 3.131, 4.919], [0.659, 6.543, 9.914], [2.426, 2.917, 5.885], [8.63, 5.383, 0.492], [6.98, 9.695, 5.262], [9.326, 3.788, 8.367]]}}, "run_times": ["r²SCAN response to a field in our DFT code, 4 runs (100 to 102 atoms): 29 to 39 s each on one H100."]}